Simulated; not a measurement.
{"formula": "Co7Zn", "space_group": "Fm-3m", "property": "orbital make-up of the electronic states", "method": {"name": "r²SCAN, with Löwdin's projections of the states", "program": "our DFT code", "known_error": "In our tests on 61 crystals, our DFT code and VASP agreed within 0.05 eV on a centre and 1 point on a share nine times in ten, but another choice of orbitals often changes a share by 10 to 60% of itself, and typically moves a centre by 0.1 eV, or by 0.3 for an early metal's d and 0.7 for a metal's p."}, "notes": ["Our DFT code projects the states on free atoms' orbitals, made orthogonal by Löwdin's method, and our own script averages over energy, so counts and shares are approximate.", "A shell's centre is the mean energy of the middle 80% of its filled states, over all its element's atoms, and its marks are the means around their 10% and 90% points. Its count includes its share of the bonds, so a formally empty shell has one too.", "In our tests against measurement (in arXiv:1505.05245 and arXiv:2007.11150), r²SCAN put the d states of Zn and Cd 1.6 to 3.2 eV too high.", "Energies are from the Fermi level, and states are counted down to −12 eV, or −17 for Zn 3d. A shell may have gaps between its marks, so its centre is a mean and needn't be a level. Weight in a distant band can pull a mark far out, and the centre too.", "Densities of states are of both spins, and are converged to about 5%, except beside narrow peaks and in dips. Those at the Fermi level are averaged over about 0.1 eV, so beside a steep edge they take in its tail.", "The rest of the states lies in shells that aren't named, such as most elements' outer s, or in no orbital, as between the atoms. Most metals' empty p shells aren't projected on, so their neighbours' counts and shares take in part of that weight.", "The remaining notes are on the crystal's structure and ground state.", "r²SCAN puts the magnetic metals Cr, Fe and Co too low in energy beside many of their compounds, so one that has been made can seem unstable, most of all where that element is among its competing phases.", "r²SCAN can give a metal moments that are too large, or that the real one lacks, and can choose the wrong order."], "structure": {"cell": {"a": 7.093}, "sites": [["Co", "4a", 0, 0, 0], ["Co", "24d", 0, 0.25, 0.25], ["Zn", "4b", 0.5, 0.5, 0.5]], "relaxed_in": "r²SCAN", "starting_structure": "a calculated one from the Alexandria database"}, "values": {"filled_shells": {"Co 3d": {"electrons_per_atom": 7.8, "centre_eV": -2.83, "lower_mark_eV": -4.9, "upper_mark_eV": -0.9}, "Zn 3d": {"electrons_per_atom": 9.9, "centre_eV": -7.77, "lower_mark_eV": -7.9, "upper_mark_eV": -7.0}}, "states_at_the_fermi_level_per_eV_per_atom": 0.9, "mean_states_per_eV_per_atom_in_ranges_from_the_fermi_level": {"−1.5 to 0 eV": 0.89, "−0.3 to 0 eV": 0.76, "0 to 0.3 eV": 0.91, "0 to 1.5 eV": 1.05}, "shares_at_the_fermi_level_percent": {"Co 3d": 89, "Zn 3d": 1, "the rest": 10}, "states_at_the_fermi_level_per_eV_per_atom_of_its_element": {"Co 3d": 0.91, "Zn 3d": 0.045}}, "ground_state": {"method": "r²SCAN", "program": "our DFT code", "energy_above_hull_meV_per_atom": 69, "magnetic_order": "ferromagnetic"}, "notes_on_the_results": {"notes": ["Within 1.5 eV of the Fermi level the density of states, per eV and atom and averaged over about 0.1 eV, is highest (1.58) at the lower end of that range. Within 1.5 eV of the Fermi level it is lowest (0.71) at −0.90 eV."]}, "run_times": {"this_property": ["Our DFT code, r²SCAN single point with density of states (8 atoms, 9×9×9 k-mesh, 16×16×16 k-mesh for the density of states, spin-polarised): 17 s on 16 vCPUs (AMD EPYC)."]}}